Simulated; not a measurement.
{"formula": "Cs2NaMnF6", "space_group": "C2/m", "property": "surface energy and band edges", "of": {"face": "(0 0 1)", "terminations": ["half a plane of Na, with Cs at 0.60 Å beneath it as cut", "half a plane of Na, with F at 1.66 Å beneath it as cut"]}, "method": {"name": "r²SCAN+U (U = 1.7 eV on Mn) on a slab, with HSE06 for the band edges that are marked so", "program": "dft", "known_error": "Magnets with a gap are untested, and on ten faces of other crystals ionisation energies were on average 0.8 eV too low in r²SCAN and 0.4 eV off in HSE06, and up to 1.7 and 1.1 too low. No slab in those tests had a U."}, "notes": ["The slab was started in the crystal's magnetic order, and no other was tried at the face.", "The band edges are the crystal's own, and leave out the face's states in the gap, which either side may hold.", "The moments are sizes, for each element's outermost atoms, however deep those lie. Each is within a sphere whose radius is about 0.4 of its atom's shortest bond, so a change in that bond at the face changes the value by that alone.", "The cut leaves half of one plane on each side, and a face that ends in a whole plane can have very different values.", "The cut breaks 17.7 Cs–F (3.04 to 3.21 Å) and 8.8 Na–F (2.23 to 2.36 Å) bonds per nm², for the two new faces together.", "The slab's two sides differ, so its energy and stress are their means, and any pair of numbers is in the order of the terminations.", "The slab is bare and stoichiometric. A learned potential (PET-OMat) chose its cut and starting positions, from which r²SCAN+U relaxed it, with its middle held. A reconstruction may have been missed.", "The remaining notes are on the crystal's structure and ground state.", "In our tests on five chlorides and bromides, the gap in r²SCAN with a U was up to 1.5 eV too narrow. We have tested no fluoride, whose gap may be several eV too narrow.", "r²SCAN+U can choose the wrong magnetic order, or give one to a crystal that really has none.", "With a U, an order of the d orbitals can distort a crystal far more than it really does."], "caution": "Some of these results are doubtful; see the notes after them.", "values": {"mean_surface_energy_J_per_m2": 0.44, "ionisation_energy_eV": [4.39, 3.62], "electron_affinity_eV": [2.75, 1.98], "ionisation_energy_hse06_eV": [5.5, 4.72], "electron_affinity_hse06_eV": [2.02, 1.24], "filled_surface_states_above_valence_top_eV": 0.41, "empty_surface_states_below_conduction_bottom_eV": 0.13, "mean_tensile_surface_stress_averaged_over_directions_N_per_m": 0.0, "outer_atoms_move_out_from_slab_middle_A": [{"Na": -0.14}, {"Na": -0.15}], "moment_within_spheres_of_topmost_atoms_μB": [{"Mn": 3.26}, {"Mn": 3.27}], "their_moment_within_spheres_in_the_crystal_μB": [{"Mn": 3.31}, {"Mn": 3.3}]}, "structure": {"cell": {"a": 11.012, "b": 6.161, "c": 10.757, "beta": 109.4}, "sites": [["Cs", "4i", 0.1358, 0, 0.383], ["Cs", "4i", 0.2778, 0, 0.8484], ["Na", "4i", 0.4114, 0, 0.2107], ["Mn", "2a", 0, 0, 0], ["Mn", "2d", 0, 0.5, 0.5], ["F", "4i", 0.1986, 0, 0.112], ["F", "4i", 0.3894, 0, 0.6253], ["F", "8j", 0.032, 0.2166, 0.8921], ["F", "8j", 0.1021, 0.2878, 0.6116]], "relaxed_in": "r²SCAN+U (U = 1.7 eV on Mn)", "starting_structure": "a calculated one from the Materials Project", "slab": {"atoms": 120, "thickness_A": 30.4, "surface_cell": {"a": 6.31, "b": 10.76, "gamma": 91.6}}}, "ground_state": {"method": "r²SCAN+U", "program": "dft", "energy_above_hull_meV_per_atom": 0, "magnetic_order": "ferromagnetic", "kind_of_order_is_decided_in_this_method": false}, "notes_on_the_results": {"notes": ["In HSE06 the crystal and the slab may have their open shells in different states, so its band edges are less sure.", "In the slab's middle, the orbitals that have a U started from the crystal's own filling. Near its faces they went on from a thinner slab's, which had started from that too. The free atoms were slightly shaken. Some or all of the outer Mn ions ended in another filling than the crystal's. The outer ions' other fillings weren't searched, and one may lie lower.", "Another cut of this face, which the learned potential puts about as low or lower, wasn't calculated to the end or failed a check.", "The remaining notes are on the crystal's structure and ground state.", "The crystal's relaxation began in space group R-3m with 20 atoms in the primitive cell, and didn't keep that symmetry.", "The magnetic order is undecided, since the lowest states are too close to rank with confidence."]}, "run_times": {"this_property": ["The learned potential PET-OMat, first guess at the structure, which DFT may not use (20 atoms): 10 s on 4 vCPUs (AMD EPYC).", "The learned potential PET-OMat, screening and relaxations of candidate slabs, 4 runs: from 90 s (at most 96 atoms, 1 face) to 10 min (at most 200 atoms, 3 faces) on 16 vCPUs (AMD EPYC), summing to 24 min.", "r²SCAN+U relaxation in a fixed cell, 9 runs (spin-polarised): from 30 s (20 atoms, 40 k-points, 5 steps) to 5.1 min (120 atoms, 6 k-points, cell with vacuum, 6 steps) on 16 vCPUs (AMD EPYC), summing to 18 min.", "r²SCAN+U single point, 17 runs (spin-polarised): from 13 s (20 atoms, 40 k-points) to 28 min (60 atoms, 81 k-points, cell with vacuum) on 16 vCPUs (AMD EPYC), summing to 52 min.", "r²SCAN+U single point with band energies, 3 runs (8 k-points, bands at 17 k-points, spin-polarised, cell with vacuum): from 2.8 min (60 atoms) to 9.1 min (120 atoms) on 16 vCPUs (AMD EPYC), summing to 15 min.", "r²SCAN+U single point with band energies (20 atoms, 24 k-points, bands at 1 k-point, spin-polarised): 24 s on 4 vCPUs (AMD EPYC).", "HSE06 single point with band energies (20 atoms, 24 k-points, bands at 2 k-points, spin-polarised): 42 s on 16 vCPUs (AMD EPYC).", "HSE06 single point, unfinished (60 atoms, 4 k-points, spin-polarised, cell with vacuum): 10 h on 16 vCPUs (AMD EPYC).", "HSE06 single point (40 atoms, 4 k-points, spin-polarised, cell with vacuum): 21 min on 16 vCPUs (AMD EPYC).", "HSE06 single point (80 atoms, 4 k-points, spin-polarised, cell with vacuum): 2.1 h on 32 vCPUs (AMD EPYC).", "Together these used 264 vCPU-hours.", "These runs were for 4 cuts of its faces together."]}}